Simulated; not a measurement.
{"formula": "C10H12BrNO2", "space_group": "P2_1", "property": "spin–orbit splittings at the band edges", "method": {"name": "r²SCAN with spin–orbit coupling", "program": "dft", "known_error": "In our tests on 11 semiconductors with no atom heavier than tellurium, r²SCAN's split-off energies were typically 5% under the measured ones (in Carrier and Wei, arXiv:cond-mat/0403409), while its gaps are usually too narrow, and its spin splittings have had only one test against measurement (Sakano et al., arXiv:1205.3005)."}, "notes": ["The bands, and so the gap, were made self-consistent with spin–orbit coupling, with no atom moved.", "Coordinates of k are in the reciprocal axes of the conventional cell.", "The remaining notes are on the crystal's structure and ground state.", "In a crystal of molecules, the gap in r²SCAN+rVV10 was typically 35 to 45% narrower than by G₀W₀ in our tests."], "structure": {"cell": {"a": 4.716, "b": 9.197, "c": 11.538, "beta": 96.3}, "sites": [["C", "2a", 0.0117, -0.0102, 0.48], ["C", "2a", 0.0731, 0.0809, 0.3899], ["C", "2a", 0.1707, 0, 0.5881], ["C", "2a", 0.1598, 0.7164, 0.1317], ["C", "2a", 0.292, 0.1815, 0.4065], ["C", "2a", 0.2829, 0.729, 0.2577], ["C", "2a", 0.3347, 0.3257, 0.0863], ["C", "2a", 0.3903, 0.1023, 0.6065], ["C", "2a", 0.4513, 0.1924, 0.5151], ["C", "2a", 0.4511, 0.8413, 1.0002], ["H", "2a", 0.0182, 0.8091, 0.1136], ["H", "2a", 0.0338, 0.617, 0.1181], ["H", "2a", 0.1608, 0.4122, 0.5337], ["H", "2a", 0.1238, 0.9304, 0.6596], ["H", "2a", 0.1084, 0.7288, 0.3131], ["H", "2a", 0.1452, 0.3897, 0.0569], ["H", "2a", 0.2726, 0.2133, 0.0991], ["H", "2a", 0.3404, 0.2519, 0.3361], ["H", "2a", 0.4055, 0.8298, 0.2726], ["H", "2a", 0.3786, 0.7716, 0.4732], ["H", "2a", 0.4271, 0.3729, 0.1687], ["H", "2a", 0.4678, 0.6228, 0.0298], ["O", "2a", 0.3517, 0.9623, 0.0222], ["O", "2a", 0.4668, 0.6069, 0.2851], ["N", "2a", 0.3727, 0.7184, 0.0503], ["Br", "2a", 0.1527, 0.5679, 0.7568]], "relaxed_in": "r²SCAN+rVV10", "starting_structure": "a measured one from the Crystallography Open Database"}, "values": {"r²SCAN_gap_without_the_coupling_eV": 3.87, "r²SCAN_gap_with_the_coupling_eV": 3.87, "valence_top_at": "zone-boundary point k = (0.5, 0, −0.5)", "conduction_bottom_at": "zone-boundary point k = (0.5, 0, 0)", "valence_spin_splitting_meV": 0, "valence_spin_splitting_coefficient_α_eV_Å": "under 0.05", "conduction_spin_splitting_meV": 0, "conduction_spin_splitting_coefficient_α_eV_Å": "under 0.05"}, "ground_state": {"method": "r²SCAN+rVV10", "program": "dft", "energy_above_hull_meV_per_atom": 217, "magnetic_order": "none"}, "notes_on_the_results": {"notes": ["Without the coupling, neither edge is a threefold level that lies clear of the other bands, so no split-off energy is given.", "Spins at the valence edge: the band's two branches lie within 1 meV of each other. Near the zone-boundary point k = (0.5, 0, −0.5) they have no splitting that is linear in k, or one with a coefficient under 0.05 eV Å. The fit gives about 0.027, which is too small to be resolved here.", "Spins at the conduction edge: the band's two branches lie within 1 meV of each other. Near the zone-boundary point k = (0.5, 0, 0) they have no splitting that is linear in k, or one with a coefficient under 0.05 eV Å.", "The remaining notes are on the crystal's structure and ground state.", "Its volume ends 8% smaller than in the measured structure from which it began. The calculation leaves out thermal and zero-point expansion."]}, "run_times": {"this_property": ["r²SCAN single point, 2 runs (52 atoms): 9 s (20 k-points) and 15 s (84 k-points) on 16 vCPUs.", "r²SCAN single point with band energies, 2 runs (52 atoms, 20 k-points): 16 s (bands at 39 k-points) and 20 s (bands at 63 k-points) on 16 vCPUs (AMD EPYC).", "r²SCAN+SOC single point with band energies (52 atoms, 20 k-points, with a search for the band edges over many further k-points): 1.8 min on 16 vCPUs (AMD EPYC).", "Together these used 45 vCPU-minutes."]}}